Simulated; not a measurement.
{"formula": "RbNp(PO4)2", "space_group": "C2/m", "property": "magnetic ground state among collinear orders", "method": {"name": "r²SCAN+U (U = 1 eV on Np)", "program": "dft", "known_error": "Our tests don't give its error for the magnetic order of a compound of Np or Pu, and it can choose the wrong order, or give one to a crystal that really has none."}, "notes": ["The moments are spins alone, and a site's is that within a sphere whose radius is about 0.4 of its atom's shortest bond.", "A label such as O1 counts that element's sites, in the structure's order.", "The values with spin–orbit coupling rest on a further run, with no atom moved and the spins started along c. All the others leave it out. A small change in an actinide's spin doesn't show that the coupling matters little.", "The moments on neptunium are the spins alone, without the orbital moment, which opposes the spin and is usually as large or larger. The real moments on neptunium, and their order, may be quite different, or they may vanish.", "With spin–orbit coupling a gap in r²SCAN+U is usually too narrow, so it needn't be nearer the real one than the gap without."], "caution": "Some of these results are doubtful; see the notes after them.", "values": {"magnetic_order": "ferromagnetic", "kind_of_order_is_decided_in_this_method": false, "net_moment_μB_per_formula_unit": 2.0, "magnetisation_T": 0.11, "site_moments_μB": {"Np": 1.83, "O1": -0.05}, "with_spin_orbit": {"sizes_of_spin_moments_μB": {"Np": 1.69}, "net_spin_moment_μB_per_formula_unit": 1.87}, "without_it_on_the_same_k_points": {"sizes_of_spin_moments_μB": {"Np": 1.83}, "net_spin_moment_μB_per_formula_unit": 2.0}, "list_of_orders": [{"order": "spins opposed in none of the Np–Np pairs at 5.17 Å and all at 8.51 Å", "energy_meV_per_magnetic_atom": 0.0}, {"order": "parallel spins", "energy_meV_per_magnetic_atom": 0}, {"order": "spins opposed in half of the Np–Np pairs at 5.17 Å and all at 8.51 Å", "energy_meV_per_magnetic_atom": 1.2}, {"order": "spins opposed in half of the Np–Np pairs at 5.17 Å and none at 8.51 Å", "energy_meV_per_magnetic_atom": 1.2}, {"order": "spins opposed in all of the Np–Np pairs at 5.17 Å and all at 8.51 Å", "energy_meV_per_magnetic_atom": 2.4}]}, "structure": {"cell": {"a": 8.736, "b": 5.517, "c": 8.51, "beta": 94.64}, "sites": [["Rb", "2a", 0, 0, 0], ["Np", "2c", 0, 0, 0.5], ["P", "4i", 0.3658, 0, 0.7107], ["O", "4i", 0.2333, 0, 0.5717], ["O", "4i", 0.3087, 0, 0.8693], ["O", "8j", 0.0355, 0.2733, 0.3226]], "relaxed_in": "r²SCAN+U (U = 1 eV on Np)", "starting_structure": "a calculated one from the Alexandria database"}, "ground_state": {"method": "r²SCAN+U", "program": "dft", "energy_above_hull_meV_per_atom": 33}, "notes_on_the_results": {"notes": ["By their coarse meshes of k-points, the list's energies can be several meV off.", "The magnetic order is undecided, since the lowest states are too close to rank with confidence. One of them has opposed spins and no net moment, and the values are for another.", "This is the lowest state found from eight collinear starts. The list's distances and energies, per Np, are from rougher runs with fewer k-points, on the structure relaxed from parallel spins. With the full k-points, and relaxed only where that promised a gain, the best other state lies within 0.1 meV per Np of it. In the rougher runs, an opposed order at +1.2 meV per Np has a gap in r²SCAN+U that is 0.16 eV wider than parallel spins'. The list leaves out further states, from +1.2 up.", "The electrons with a U may settle in several states, and this is the lowest that a search found in this cell."]}}